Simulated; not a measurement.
{"formula": "FeIn2Se4", "space_group": "I-4", "property": "relaxed structure and formation energy", "method": {"name": "r²SCAN+rVV10", "program": "dft"}, "notes": ["A learned potential took the relaxation's first steps, and DFT finished it. No distortion of lower symmetry was looked for, except any that an order of spins or orbitals brings, so the crystal may be unstable against one.", "The hull is built from a list of measured and predicted phases of these elements, in the same method. Most of those were relaxed by a learned potential and then loosely by DFT, which in a few left the potential's cell as it was.", "In our tests the cohesive energies of 22 transition metals missed by 0.4 eV per atom on average, and a compound carries its elements' errors in proportion.", "A label such as In1 counts that element's sites, in the structure's order.", "Our list of phases has no other structure of this formula, so none was compared.", "Its gap is called direct or indirect in the zone of the magnetic cell, which is twice as large as the crystal's primitive cell and folds its bands.", "Without a U, the gap in r²SCAN+rVV10 of a compound with moments on an open d shell can be several times too narrow.", "r²SCAN+rVV10 can choose the wrong magnetic order, or give one to a crystal that really has none."], "caution": "Some of these results are doubtful; see the notes after them.", "structure": {"cell": {"a": 5.754, "c": 11.403}, "sites": [["Fe", "2a", 0, 0, 0], ["In", "2b", 0, 0, 0.5], ["In", "2c", 0, 0.5, 0.25], ["Se", "8g", 0.2161, 0.2607, 0.8695]], "relaxed_in": "r²SCAN+rVV10", "before_relaxation": {"source": "a calculated one from the Open Quantum Materials Database", "space_group": "I-4", "cell": {"a": 5.827, "c": 11.572}, "sites": [["Fe", "2a", 0, 0, 0], ["In", "2b", 0, 0, 0.5], ["In", "2c", 0, 0.5, 0.25], ["Se", "8g", 0.2127, 0.2564, 0.8713]]}}, "values": {"formation_energy_eV_per_atom": -0.568, "energy_above_hull_meV_per_atom": 23, "cohesive_energy_eV_per_atom": 3.57, "band_gap_eV": 0.54, "gap_is_direct": false, "least_direct_gap_eV": 0.77, "density_g_per_cm3": 5.29, "volume_Å3_per_atom": 26.97, "magnetic_order": "antiferromagnetic", "kind_of_order_is_decided_in_this_method": true, "net_moment_μB_per_formula_unit": 0.0, "dimensions_of_bonding": 3, "is_polar": false, "nearest_neighbours_Å": {"Fe–Se": 2.45, "In–Se": 2.6}, "neighbours": {"Fe": "4 Se at 2.45 Å [FeSe₄ tetrahedron, angles 105 to 112°]", "In1": "4 Se at 2.60 Å [InSe₄ tetrahedron]", "In2": "4 Se at 2.60 Å [InSe₄ tetrahedron, angles 106 to 117°]", "Se": "1 Fe at 2.45 Å and 2 In at 2.60 Å"}, "lowest_mixture_of_other_formulas": [{"formula": "In2Se3", "space_group": "I4_1/amd", "share_of_atoms": 0.714, "formation_energy_eV_per_atom": -0.674, "structure_is_by_analogy": true}, {"formula": "FeSe", "space_group": "P4/nmm", "share_of_atoms": 0.286, "formation_energy_eV_per_atom": -0.382, "structure_is_from": "the Materials Project"}], "energy_above_that_mixture_meV_per_atom": 23}, "notes_on_the_results": {"notes": ["Through its 4 Se, Fe shares corners with 8 In. Through its 4 Se, each In shares corners with 4 Fe and 4 In (In–Se–In 102°).", "The formation energy is relative to ferromagnetic bcc Fe, fcc In and trigonal Se.", "In its magnetic order, a distortion strains the crystal by up to 0.8% and shifts atoms by up to 0.02 Å, which is averaged out in the structure that is given."], "on_the_method": {"known_error": "On compounds with a large volume per atom in our tests, it missed measured formation enthalpies by 0.06 eV per atom and volumes by 1.7% on average. Its competing phases and elements may have used any of our builds. Put on one zero, their energies agreed within 0.13 meV per atom in nine of ten, but about one magnetic run in fifty ended in another state."}}, "run_times": {"relaxation_and_ground_state": ["The learned potential PET-OMat, first guess at the structure, which DFT may not use (7 atoms): 13 s on 4 vCPUs (AMD EPYC).", "r²SCAN+rVV10 single point, 9 runs: from 9 s (7 atoms, 75 k-points, light settings) to 46 s (7 atoms, 256 k-points, spin-polarised) on 4 vCPUs (Intel Xeon), summing to 3.8 min.", "r²SCAN+rVV10 single point, 4 runs (14 atoms, spin-polarised): from 7 s (54 k-points, light settings) to 1.7 min (128 k-points) on 16 vCPUs, summing to 2.2 min.", "r²SCAN+rVV10 relaxation, 3 runs (spin-polarised): from 22 s (7 atoms, 200 k-points, 5 steps) to 95 s (14 atoms, 63 k-points, 6 steps) on 16 vCPUs (Intel Xeon), summing to 3.2 min.", "r²SCAN+rVV10 single point with band energies, 2 runs (14 atoms, 128 k-points, spin-polarised): 95 s (bands at 52 k-points) and 2.6 min (bands at 215 k-points) on 16 vCPUs (Intel Xeon).", "Together these used 2.8 vCPU-hours."]}}